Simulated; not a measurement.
{"formula": "CsNaSbCl6", "space_group": "P312", "property": "band gap", "method": {"name": "HSE06, without phonons or spin–orbit coupling, but for the values that name the coupling", "program": "dft", "known_error": "We have no test on such magnets, and in our tests on 44 magnetic insulators of 3d metals HSE06 missed the measured gap by 0.7 eV on average."}, "notes": ["Whether the gap is direct is judged in the zone of the magnetic cell, which is twice as large as the crystal's primitive cell and folds its bands.", "That is with the moments along c, and is only an estimate, since a magnet's band edges may be other states in the two methods.", "The remaining notes are on the crystal's structure and ground state.", "r²SCAN+rVV10 can choose the wrong magnetic order, or give one to a crystal that really has none."], "caution": "The crystal's structure or ground state is in some doubt; see the notes after the results.", "structure": {"cell": {"a": 6.897, "c": 7.555}, "sites": [["Cs", "1a", 0, 0, 0], ["Na", "1d", "1/3", "2/3", 0.5], ["Sb", "1f", "2/3", "1/3", 0.5], ["Cl", "6l", 0.3798, 0.0259, 0.6945]], "relaxed_in": "r²SCAN+rVV10", "starting_structure": "a calculated one from the Alexandria database"}, "values": {"band_gap_eV": 0.96, "gap_type": "indirect", "least_direct_gap_eV": 1.01, "band_gap_with_spin_orbit_eV": 0.96, "sizes_of_the_largest_moments_within_atomic_spheres_μB": {"Sb": 0.19, "Cl": 0.1}}, "ground_state": {"method": "r²SCAN+rVV10", "program": "dft", "energy_above_hull_meV_per_atom": 96, "band_gap_eV": 0.42, "band_gap_with_spin_orbit_eV": 0.42, "magnetic_order": "antiferromagnetic", "kind_of_order_is_decided_in_this_method": false}, "notes_on_the_results": {"notes": ["Spin–orbit coupling doesn't change the gap in r²SCAN+rVV10 on this structure, and so is taken not to change HSE06's.", "The remaining notes are on the crystal's structure and ground state.", "The magnetic order is undecided, since the lowest states are too close to rank with confidence.", "The gap depends on the order: in r²SCAN+rVV10 and on the same k-points, another state, with a net moment of 1.0 μB per formula unit, has a gap that is 0.16 eV narrower.", "By the formula's charges, its Sb has a partly filled s shell, so in the real crystal those ions may split into two valences, and have no moments. In our tests the lowest forms of BaBiO₃, SrBiO₃ and BiO₂ had two Bi sites and no moments."]}, "run_times": {"this_property": ["HSE06 single point with band energies (18 atoms, 12 k-points, bands at 3 k-points, spin-polarised): 96 s on 16 vCPUs (Intel Xeon)."]}}